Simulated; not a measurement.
{"subject": "A step of wet etching: the Ge–H bond of GeH₂(GeH₃)–H, attacked in water by H₂SO₅, as an oxidant, with 3 further water molecules", "context": "The cluster is a free molecule that stands for one site of germanium, with no lattice to hold it. The etchant is met in sulfuric acid with H₂O₂. Clusters and etchants are crossed systematically, so this needn't be a workable etch, and one step's rate isn't a film's etch rate.", "cluster_smiles": "[GeH3][GeH2:1][H:2]", "etchant_smiles": "[OH:3][O:4]S(O)(=O)=O", "numbered_atoms": "1 is the centre, 2 leaves it, and 3 or an atom like it attacks, and parts from 4. Protons on N, O, S and halogens are free to move, so the names are of the starting forms.", "total_charge": 0, "method": {"search": "A learned potential (OrbMol-v2), with a correction for the solvent that we fitted to DFT, searched at random for the complexes, intermediates and saddles, with protons passing directly or by way of the other molecules. It kept only paths on which the named etchant breaks the named bond, though a water may bind the centre too, and which leave the cluster's other bonds whole. So an attack by another of the molecules, on another bond or on a capping group may be faster. Most of that search ran on a quicker network that we taught to copy the potential, which then refined the lowest. All structures are closed shells, so no path by way of radicals, or of the solid's own electrons and holes, was searched.", "structures_and_vibrations": "B3LYP-D4 in PySCF, in a C-PCM continuum of water with SMD's radii (but at least 2 Å for metals), then converged the lowest candidates, followed each saddle downhill to both its ends by relaxations in short steps, and gave the vibrations, by differences of its forces. Its basis is def2-SVP on H to F, and def2-TZVP on heavier atoms without the main groups' f functions, with diffuse functions on N, chalcogens and halogens. Every structure, vibration and energy here is from DFT or beyond. ", "energies": "Final energies are single points by PySCF, in the def2-TZVPD basis with density fitting, in SMD's continuum of water at 25 °C, with SMD18's radii for Br and I and at least 2 Å for each metal. Elements past Kr have def2's scalar-relativistic core potentials, and there is no other relativity, no spin–orbit coupling and no counterpoise correction. The second continuum is C-PCM, with 1.2 times the van der Waals radii (1.32 Å for H, and at least 2.4 Å for metals) and no surface tensions. The values in a vacuum are on the same structures. There most ions with two or more negative charges don't bind their last electrons, which only the basis holds in. CCSD(T) is a composite estimate of its basis limit in a vacuum, with ωB97M-V's solvation energy added: Hartree–Fock in quadruple zeta, MP2's correlation extrapolated from triple and quadruple zeta (both by PySCF), and Psi4's DLPNO-CCSD(T) less its local MP2 in triple zeta, with its normal cut-offs, but for a tight one on pairs and looser ones on triples. The bases are jun-cc-pV(n+d)Z for H, B to F and Al to Cl, cc-pwCVnZ for the d block, and aug-cc-pwCVnZ less its highest diffuse shell for the heavier p block, with core potentials from Cu on. The d block's outer cores and the heavier p block's d shells are correlated, and other cores are frozen. On 14 small reactions of ours, the local approximation was 0.014 eV (0.6% of their mean size) from canonical CCSD(T) on average, and at most 0.04 eV (3%), and bound every complex a little too weakly.", "charges_and_bond_orders": "Charges, Wiberg's bond orders (both in intrinsic atomic orbitals) and frontier levels are ωB97M-V's in SMD. Atoms are numbered by their lines in that point's own structure, and angles are in degrees.", "free_energies": "A free energy adds to each method's energy the zero-point and thermal terms of a rigid rotor and harmonic oscillator, with Grimme's free-rotor entropy for soft modes, at 1 mol/L. Each state is the lowest arrangement that was found for it, with no symmetry number or entropy of conformers, so values are for one bond. Changes of conformer and of hydrogen bonds, the moves of protons away from an intermediate's centre or within the reactants' and products' complexes, and a metal's uptake of water are all taken to be fast.", "barriers_and_rates": "The barrier is the largest rise in free energy along the path, from the separate reactants, their complex, or any intermediate that is reached before that rise's top. B3LYP-D4, with estimated thermal terms, judges which minima off the path are so reached. But where such a minimum seemed deep enough to raise the barrier, and its way in lay within about 30 kJ/mol of that top, ωB97M-V at 25 °C settles it for all methods. Every method's barrier is along the path that is lowest by ωB97M-V, which needn't be its own lowest. Rates are Eyring's, with no tunnelling or recrossing. The continuum is that of pure water at 25 °C at every temperature, which is a rough stand-in for a hot or concentrated bath, and its own entropy is counted in the energy. Bringing molecules together costs a gas's entropy here, so a barrier from the separate reactants probably grows too fast with temperature, by roughly 15 kJ/mol in 100 K, and these rates give no reliable activation energy."}, "known_errors": "These calculations missed their check against measurements, in every method. On 31 measured rates of molecules in water, ωB97M-V's barriers are 13 kJ/mol (17%) off on average, which is over a hundredfold in rate. It orders 49 of 53 clearly different pairs of molecules' rates rightly, but its differences are about as far off as the measured ones are large. Against 19 etch rates of Si, Ge and their compounds, each taken as one site's barrier, it's 27 kJ/mol (30%) off, and orders only 16 of 21 clear pairs rightly, so it doesn't predict selectivities. Its 22 activation energies are 30 kJ/mol (51%) too low on average. No molecule tested an oxidation, fluoride's attack on Si, or any bond of Si or Ge but Si–O, and nothing tested HfO₂, ZrO₂, a low-k film or any III–V compound but AlN. For bonds of Ge, ωB97M-V rightly makes SiGe slower than Si in TMAH, but with a barrier 40 kJ/mol (46%) too high. That of Ge in H₂O₂ is 57 (83%) too high, which wrongly makes it slower than Si there, though it really etches far faster. In our oxidations by peroxides, ωB97M-V is on average 14 kJ/mol (about 12% of the barrier) above CCSD(T) at 100 highest saddles whose O–O is over 1.7 Å, by up to 49, but on average level with it at 292 shorter ones. So a barrier with a long O–O is probably too high, and its choice between two mechanisms with unlike O–O lengths is unreliable. The products' complex is the lowest oxidised form that was found, which may lie further steps beyond the last saddle. In our own tests, three new searches in place of the one, with an earlier and less thorough way of following them up, moved 102 barriers by 4 kJ/mol (6%) on average, 13 of them by over 10, and by at most 26. Converging and vibrating the structures again in a triple-zeta basis on every atom moved 21 smaller cases' barriers by 1.2 kJ/mol (1.4%) on average, and by at most 4. The forces leave out the grid's response. Adding it, on a finer grid, moved 34 structures' free energies by 0.3 kJ/mol on average (0.4% of a typical barrier), and by at most 3.", "separate_reactants": {"about": "The zero of every level is the cluster alone at 1 mol/L, and the etchant together with its waters at 1 mol/L, each in the continuum. That leaves out the coming together of HSO₅⁻ and H₃O⁺ from a dilute bath, whose free energy is +20 kJ/mol by ωB97M-V at 1 mol/L, from three waters round each.", "cluster": {"centre": "Ge2", "centre's_charge": 0.27, "centre's_neighbours": [{"atoms": "Ge2–H6", "group": "H, which leaves", "length_ang": 1.543, "bond_order": 0.97, "charge": -0.09}, {"atoms": "Ge2–Ge1", "group": "GeH₃", "length_ang": 2.433, "bond_order": 1.0, "charge": 0.27, "angle_from_the_leaving_atom": 111}, {"atoms": "Ge2–H7", "group": "H", "length_ang": 1.543, "bond_order": 0.97, "charge": -0.09, "angle_from_the_leaving_atom": 108}, {"atoms": "Ge2–H8", "group": "H", "length_ang": 1.543, "bond_order": 0.97, "charge": -0.09, "angle_from_the_leaving_atom": 108}], "highest_filled_eV": -9.832, "lowest_empty_eV": 1.434}, "etchant_with_its_waters": {"molecules": "HSO₅⁻ + H₃O⁺ + 2 H₂O", "highest_filled_eV": -10.793}}, "mechanism": "oxidation in one step", "lowest_path_found": [{"point": "the reactants' complex", "molecules": "HSO₅⁻ + Ge₂H₆ + H₃O⁺ + 2 H₂O", "free_energy_at_25_C_kJ_per_mol": {"ωB97M-V": 28.4, "PBE0-D3(BJ)": 25.0, "r²SCAN-D4": 26.9, "LC-ωPBE-D3(BJ)": 24.3, "ωB97M-V in C-PCM": 36.0}, "energy_without_thermal_terms_by_ωB97M-V_kJ_per_mol": -12.6, "centre": "Ge2", "centre's_charge": 0.27, "centre's_neighbours": [{"atoms": "Ge2–H3", "group": "H, which leaves", "length_ang": 1.547, "bond_order": 0.95, "charge": -0.11}, {"atoms": "Ge2–Ge1", "group": "GeH₃", "length_ang": 2.434, "bond_order": 1.0, "charge": 0.27, "angle_from_the_leaving_atom": 111}, {"atoms": "Ge2–H16", "group": "H", "length_ang": 1.541, "bond_order": 0.97, "charge": -0.08, "angle_from_the_leaving_atom": 108}, {"atoms": "Ge2–H17", "group": "H", "length_ang": 1.543, "bond_order": 0.97, "charge": -0.08, "angle_from_the_leaving_atom": 107}], "imaginary_modes_counted_as_real_per_cm": ["15i"]}, {"point": "saddle 1", "what": "Between the two ends of its descents, Ge2–O4 forms, H3–O4 forms, Ge2–H3 breaks, O4–O5 breaks and H18 moves from O4 to O5.", "unstable_mode_per_cm": "784i", "that_mode_mostly_changes": ["H3–O4", "Ge2–H3"], "free_energy_at_25_C_kJ_per_mol": {"ωB97M-V": 125.2, "PBE0-D3(BJ)": 90.7, "r²SCAN-D4": 61.7, "LC-ωPBE-D3(BJ)": 138.6, "ωB97M-V in C-PCM": 154.4}, "energy_without_thermal_terms_by_ωB97M-V_kJ_per_mol": 86.8, "centre": "Ge2", "centre's_charge": 0.32, "centre's_neighbours": [{"atoms": "Ge2–H3", "group": "H, which leaves", "length_ang": 1.63, "bond_order": 0.69, "charge": 0.0}, {"atoms": "Ge2–Ge1", "group": "GeH₃", "length_ang": 2.44, "bond_order": 0.98, "charge": 0.29, "angle_from_the_leaving_atom": 106}, {"atoms": "Ge2–O4", "group": "OH(O)", "length_ang": 3.019, "bond_order": 0.1, "charge": -0.41, "hydrogen_bonds_accepted": 0, "angle_from_the_leaving_atom": 9}, {"atoms": "Ge2–H16", "group": "H", "length_ang": 1.541, "bond_order": 0.97, "charge": -0.07, "angle_from_the_leaving_atom": 106}, {"atoms": "Ge2–H17", "group": "H", "length_ang": 1.541, "bond_order": 0.96, "charge": -0.07, "angle_from_the_leaving_atom": 106}], "other_changing_bonds": [{"atoms": "H3–O4", "length_ang": 1.433, "bond_order": 0.24}, {"atoms": "O4–O5", "length_ang": 1.732, "bond_order": 0.66}]}, {"point": "the products' complex", "molecules": "Ge₂H₅SO₄⁻ + H₃O⁺ + 3 H₂O", "free_energy_at_25_C_kJ_per_mol": {"ωB97M-V": -367.5, "PBE0-D3(BJ)": -366.8, "r²SCAN-D4": -357.0, "LC-ωPBE-D3(BJ)": -374.4, "ωB97M-V in C-PCM": -358.3}, "energy_without_thermal_terms_by_ωB97M-V_kJ_per_mol": -427.3, "centre": "Ge2", "centre's_charge": 0.66, "centre's_neighbours": [{"atoms": "Ge2–H3", "group": "H(O), which leaves", "length_ang": 4.544, "bond_order": 0, "charge": 0.42}, {"atoms": "Ge2–Ge1", "group": "GeH₃", "length_ang": 2.437, "bond_order": 0.97, "charge": 0.28}, {"atoms": "Ge2–O9", "group": "O(S)", "length_ang": 1.895, "bond_order": 0.6, "charge": -0.89, "hydrogen_bonds_accepted": 1}, {"atoms": "Ge2–H16", "group": "H", "length_ang": 1.537, "bond_order": 0.95, "charge": -0.08}, {"atoms": "Ge2–H17", "group": "H", "length_ang": 1.534, "bond_order": 0.95, "charge": -0.07}]}], "barrier": {"at_25_C_kJ_per_mol": {"ωB97M-V": 125.2, "PBE0-D3(BJ)": 90.7, "r²SCAN-D4": 61.7, "LC-ωPBE-D3(BJ)": 138.6, "ωB97M-V in C-PCM": 154.4}, "range_over_the_methods_kJ_per_mol": 92.7, "that_range_as_percent_of_ωB97M-V's_barrier": 74, "by_ωB97M-V_it_runs": "from the separate reactants to saddle 1", "its_parts_by_ωB97M-V_kJ_per_mol": {"energy_in_a_vacuum": 112.2, "the_continuum": -25.4, "zero_point_energy": -7.7, "thermal_enthalpy": 2.6, "minus_T_times_entropy": 43.4}, "the_same_rise_by_the_structures'_B3LYP-D4_kJ_per_mol": 86.8}, "rates": [{"celsius": 25, "barrier_by_ωB97M-V_kJ_per_mol": 125.2, "log10_of_the_rate_per_second_with_1_mol_per_L_of_etchant_with_its_parts_together": {"ωB97M-V": -9.1, "PBE0-D3(BJ)": -3.1, "r²SCAN-D4": 2.0, "LC-ωPBE-D3(BJ)": -11.5, "ωB97M-V in C-PCM": -14.3}}, {"celsius": 80, "barrier_by_ωB97M-V_kJ_per_mol": 133.8, "log10_of_the_rate_per_second_with_1_mol_per_L_of_etchant_with_its_parts_together": {"ωB97M-V": -6.9, "PBE0-D3(BJ)": -1.8, "r²SCAN-D4": 2.5, "LC-ωPBE-D3(BJ)": -8.9, "ωB97M-V in C-PCM": -11.3}}, {"celsius": 130, "barrier_by_ωB97M-V_kJ_per_mol": 141.7, "log10_of_the_rate_per_second_with_1_mol_per_L_of_etchant_with_its_parts_together": {"ωB97M-V": -5.4, "PBE0-D3(BJ)": -1.0, "r²SCAN-D4": 2.8, "LC-ωPBE-D3(BJ)": -7.2, "ωB97M-V in C-PCM": -9.2}}], "net_reaction": {"about": "That bond's reaction with the neutral reagent, between separate molecules in the continuum with no explicit water, each at 1 mol/L but for water, which is pure. The path's own products may differ from these, as by taking up water. Against eight measured equilibria, ωB97M-V's net reactions are 28 kJ/mol (109%) too favourable for the four in which HF replaces a borate's OH, and 6 (47%) off on average for the rest.", "smiles": "O=S(=O)(O)OO + [GeH3][GeH3] >> O=S(=O)(O)O + [OH][GeH2][GeH3]", "free_energy_at_25_C_kJ_per_mol": {"ωB97M-V": -375.6, "PBE0-D3(BJ)": -370.7, "r²SCAN-D4": -363.9, "LC-ωPBE-D3(BJ)": -379.7, "CCSD(T)": -382.8, "ωB97M-V in C-PCM": -366.4}, "energy_without_thermal_terms_by_ωB97M-V_kJ_per_mol": -381.7}, "starts_in_the_search": 8489, "doubts": ["Some of these results are doubtful; see the notes after them."], "series": ["Ge–H, with H or GeH₃ on the centre, in which what changes is the number of GeH₃ groups on the centre", "Ge(GeH₃)–H, with H or OH on the centre, in which what changes is the number of OH groups on the centre", "Ge(GeH₃)–H, with H or F on the centre, in which what changes is the number of F groups on the centre", "GeH₂(GeH₃)–H with each etchant"], "structures_ang": {"the separate cluster": ["Ge -0.333 -0.964 0.664", "Ge 0.333 0.964 -0.664", "H 0.904 -1.778 1.098", "H -1.261 -1.890 -0.148", "H -1.086 -0.516 1.933", "H -0.903 1.782 -1.091", "H 1.267 1.886 0.146", "H 1.079 0.516 -1.937"], "the reactants' complex": ["Ge -0.822 1.364 -3.513", "Ge -0.710 2.626 -1.435", "H -1.219 1.784 -0.241", "O -1.196 -1.057 -0.019", "O -0.517 -1.417 -1.232", "S 1.123 -1.561 -0.953", "O 1.553 -1.946 -2.276", "O 1.263 -2.591 0.066", "O 1.560 -0.244 -0.514", "O 0.965 1.124 1.788", "O 0.024 -0.434 3.504", "O 0.216 -2.757 2.594", "H -2.065 0.452 -3.526", "H 0.433 0.496 -3.707", "H -0.926 2.337 -4.706", "H 0.731 3.068 -1.113", "H -1.604 3.881 -1.510", "H -1.272 -0.084 -0.102", "H 0.424 0.233 2.785", "H 0.288 1.761 1.510", "H 1.182 0.613 0.972", "H 0.561 -0.368 4.314", "H 0.100 -1.420 3.134", "H 0.568 -2.693 1.674", "H -0.660 -3.167 2.508"], "saddle 1": ["Ge 0.512 2.904 -1.722", "Ge -1.155 2.149 -0.109", "H -0.403 1.047 0.827", "O -0.174 0.086 1.865", "O 0.221 -1.092 3.071", "S 0.682 -2.408 2.314", "O 1.012 -3.290 3.424", "O -0.449 -2.881 1.512", "O 1.841 -2.058 1.488", "O -1.783 -1.669 -0.506", "O 0.001 -0.899 -2.076", "O 2.017 -0.441 -0.668", "H 1.917 2.750 -1.111", "H 0.416 2.055 -3.003", "H 0.257 4.384 -2.065", "H -1.644 3.247 0.855", "H -2.363 1.415 -0.722", "H -1.105 0.124 2.162", "H -2.258 -0.898 -0.157", "H -1.305 -2.062 0.269", "H -0.776 -1.198 -1.422", "H 0.851 -0.668 -1.488", "H 1.926 -0.994 0.150", "H 2.040 0.481 -0.363", "H -0.279 -0.083 -2.528"], "the products' complex": ["Ge -2.866 -0.103 2.020", "Ge -0.548 0.350 2.619", "H 3.318 -0.559 0.410", "O 2.458 -1.003 0.481", "O 1.072 2.105 -0.855", "S -0.108 1.812 -0.040", "O -1.152 1.106 -0.792", "O -0.624 2.968 0.680", "O 0.419 0.791 1.050", "O 1.466 -1.641 -1.801", "O -1.041 -1.564 -1.314", "O 1.752 0.589 -3.026", "H -3.523 1.159 1.443", "H -3.587 -0.521 3.315", "H -2.920 -1.254 1.004", "H -0.310 1.565 3.529", "H 0.283 -0.863 3.057", "H 1.819 -0.300 0.736", "H -1.316 -2.039 -0.514", "H 1.920 -1.437 -0.903", "H -1.140 -0.605 -1.092", "H 0.456 -1.688 -1.597", "H 1.468 1.200 -2.303", "H 1.113 0.719 -3.744", "H 1.589 -0.787 -2.364"]}, "notes_on_the_results": {"doubts": ["The structures' own method gives a barrier 38 kJ/mol lower, so ωB97M-V's own saddle may lie elsewhere."]}, "run_times": ["search by a learned potential (OrbMol-v2) plus a model of solvation (25 atoms): 629 s on 32 vCPUs (AMD EPYC).", "convergence of saddles, with the descents to their ends, by B3LYP-D4 in C-PCM water, in PySCF (25 atoms): 1,220 s on 8 vCPUs (Intel Xeon).", "relaxation of the lowest candidates by B3LYP-D4 in C-PCM water, in PySCF, 3 runs (17 to 25 atoms): 199 to 665 s each on 8 vCPUs (AMD EPYC, Intel Xeon).", "vibrations by B3LYP-D4 in C-PCM water, in PySCF, 4 runs (17 to 25 atoms): 281 to 1,258 s each on 16 vCPUs (AMD EPYC, Intel Xeon).", "search by a learned potential (OrbMol-v2) plus a model of solvation, 4 runs (7 to 9 atoms): 21 to 193 s each on 4 vCPUs (AMD EPYC).", "relaxation of the lowest candidates by B3LYP-D4 in C-PCM water, in PySCF, 4 runs (7 to 9 atoms): 21 to 68 s each on 4 vCPUs (AMD EPYC).", "vibrations by B3LYP-D4 in C-PCM water, in PySCF, 4 runs (7 to 9 atoms): 75 to 151 s each on 4 vCPUs (AMD EPYC).", "search by a learned potential (OrbMol-v2) plus a model of solvation (17 atoms): 750 s on 16 vCPUs (AMD EPYC).", "def2-TZVPD single points in PySCF, in four functionals in SMD water, and in ωB97M-V also in C-PCM and a vacuum, 3 runs (25 atoms): 516 to 583 s each on 8 vCPUs (AMD EPYC).", "def2-TZVPD single points in PySCF, in four functionals in SMD water, and in ωB97M-V also in C-PCM and a vacuum, 5 runs (7 to 17 atoms): 51 to 347 s each on 4 vCPUs (AMD EPYC)."]}